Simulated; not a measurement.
{"formula": "SrAl3", "space_group": "P6_3/mmc", "property": "Bader charges", "method": {"name": "r²SCAN, with Bader's analysis of the density", "program": "our DFT code", "known_error": "In our tests on over 100 crystals, our DFT code's and VASP's mean charges of an element differed by 0.01 e in the median, and by about 0.3 e at most, in perchlorates, where our DFT code's match a calculation with all the electrons."}, "notes": ["A Bader charge is not an oxidation state: in a salt it's usually smaller, and in an alloy it also counts how the atoms share the space.", "Our own script averages the atoms' charges, and gives any maximum of the density on a bond between two like atoms of a non-metal or metalloid to those atoms.", "Electrons between the atoms, as in an electride, count as an atom's unless the density has a maximum there."], "structure": {"cell": {"a": 7.03, "c": 4.543}, "sites": [["Sr", "2c", "1/3", "2/3", 0.25], ["Al", "6h", 0.869, 0.738, 0.25]], "relaxed_in": "r²SCAN", "starting_structure": "a calculated one from the Open Quantum Materials Database"}, "values": {"mean_charges_e": {"Sr": 1.3, "Al": -0.43}, "mean_basin_volumes_Å3": {"Sr": 20.6, "Al": 25.5}}, "ground_state": {"method": "r²SCAN", "program": "our DFT code", "energy_above_hull_meV_per_atom": 86, "magnetic_order": "none"}, "notes_on_the_results": {"notes": ["The remaining notes are on the crystal's structure and ground state.", "Another structure of this formula, one from Alexandria in space group P6_3/mmc too but with its atoms arranged differently, lies 41 meV per atom below the crystal."]}, "run_times": {"this_property": ["Our DFT code, r²SCAN single point with Bader charges (8 atoms, 539 k-points): 13 s on 4 vCPUs (Intel Xeon)."]}}